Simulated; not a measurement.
{"formula": "CaSbSe2F", "space_group": "P4/nmm", "property": "electric field gradients and quadrupole couplings", "method": {"name": "r²SCAN+rVV10", "program": "dft", "known_error": "These runs use's own PAW data, which differ from the ground state's."}, "notes": ["The gradients are for atoms at rest. Vzz is the tensor's principal value of largest size. A coupling is the size of eQVzz/h, for the isotope's tabulated quadrupole moment Q (Stone, IAEA, INDC(NDS)-0833, 2021). A site's number counts its element's sites in the structure's order.", "Spin–orbit coupling is left out, which can move the gradients at and beside Sb. In our tests it moved some heavy elements' by next to nothing, and Bi's in Bi₂Se₃ by over half.", "The remaining notes are on the crystal's structure and ground state.", "The ground state's two gaps alone don't show whether spin–orbit coupling has inverted the bands."], "caution": "Some of these results are doubtful; see the notes after them.", "structure": {"origin_choice": 2, "cell": {"a": 3.983, "c": 14.131}, "sites": [["Ca", "2c", 0.25, 0.25, 0.0912], ["Sb", "2c", 0.25, 0.25, 0.6388], ["Se", "2c", 0.25, 0.25, 0.3888], ["Se", "2c", 0.25, 0.25, 0.8182], ["F", "2a", 0.75, 0.25, 0]], "relaxed_in": "r²SCAN+rVV10", "starting_structure": "a calculated one from the Alexandria database"}, "values": {"sites": {"Ca": {"Vzz_1e21_V_per_m2": 1.73, "asymmetry": 0.0, "isotope": "43Ca", "quadrupole_coupling_size_MHz": 1.71, "highest_NQR_line_MHz": 0.365}, "Sb": {"Vzz_1e21_V_per_m2": -14.0, "asymmetry": 0.0, "Vzz_axis": "along c (towards a neighbouring Se)", "isotope": "121Sb", "quadrupole_coupling_size_MHz": 184, "highest_NQR_line_MHz": 55.1}, "Se1": {"Vzz_1e21_V_per_m2": -32.0, "asymmetry": 0.0}, "Se2": {"Vzz_1e21_V_per_m2": 30.8, "asymmetry": 0.0}, "F": {"Vzz_1e21_V_per_m2": -0.24, "asymmetry": 0.0}}}, "ground_state": {"method": "r²SCAN+rVV10", "program": "dft", "energy_above_hull_meV_per_atom": 22, "magnetic_order": "none"}, "notes_on_the_results": {"notes": ["By Löwdin's projections in the DFT code, Sb's p orbital along the axis of Vzz holds 0.87 electrons, and the two across it 0.82 each on average. These counts move charge from anions to cations, so they compare only between sites with like neighbours, and to about 0.03 electron. In our tests an imbalance of under 0.2 electron followed the gradient poorly.", "At Ca, Se1, Se2 and F, a coarser mesh of k-points may change the gradient by up to a quarter, or by 0.04 × 10²¹ V/m² where it is small.", "The remaining notes are on the crystal's structure and ground state.", "The ground state's bands, in r²SCAN+rVV10, touch or overlap only slightly, and that functional can close a real gap."]}, "run_times": {"this_property": ["r²SCAN+rVV10 single point with electric field gradients (10 atoms, 1,800 k-points): 2.5 min on 4 vCPUs (Intel Xeon).", "r²SCAN+rVV10 single point with electric field gradients on a coarser k-mesh as a check (10 atoms, 864 k-points): 21 s on 4 vCPUs (Intel Xeon).", "r²SCAN+rVV10 single point (10 atoms, 196 k-points): 18 s on 4 vCPUs (AMD EPYC).", "Together these used 13 vCPU-minutes."]}}